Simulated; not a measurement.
{"film": "amorphous sp²-bonded BN", "guest": "Sc", "method": "Plane-wave PAW DFT in our DFT code, at Γ, in fixed periodic cells with one added atom of the guest. Many starts were proposed by a learned potential, and r²SCAN found every structure here, with a cutoff of 330 eV, coarse grids and a held total spin. Energies are single points at those structures, with a free spin and the program's search for lower electronic states, in r²SCAN, r²SCAN+rVV10 and PBEsol at 570 eV, and in HSE06 and DD-PBE0 at 510 eV. (The cutoffs are smooth, and the program's warnings quote their upper ends, 10% higher.) Another method may prefer another site, spin or path than r²SCAN's. DD-PBE0 is PBE0 with 1/ε∞ of exact exchange, here 0.27. A full shell with a wide gap was tested for a magnetic state only in r²SCAN. There is no spin–orbit coupling, and no thermal or zero-point term. A cell's highest filled and lowest empty Kohn–Sham levels are given where they lie at the guest, shifted for its images, which can put them outside the gap.", "cells": "The film is modelled by 5 periodic cells, with no surface, which were chosen from 12 for a low energy and a wide gap. Each was built from chosen groups, with no dangling bond, by Wooten, Winer and Weaire's bond switching on our own rough springs, at a chosen 2.1 g/cm³, so its chemistry is assumed, and a deposited film has more defects. The learned potential PET-MAD-S 1.6 then relaxed each, with or without a brief anneal, and kept whichever of 20 or more local disturbances lowered it, and r²SCAN+rVV10 relaxed it to zero stress. This record uses 3 of them.", "check_against_measurements": "We found no measured energy of solution or charge level to check these against. Ten ions' bonds in silica, two silicate glasses and As₂Se₃ were a mean of 3.7% from those in X-ray absorption, and mostly too long, which missed our mark of 3%. The measured ions have compensating charges nearby, which these lack, and six are in a glass of another composition.", "known_errors": "Cells scatter by a median 0.14 eV, and in 10 trials another seed's first search moved the stablest energy by a mean of 0.15 eV (each about 6% of a typical one), and at worst by 0.65 eV. In cells four times as large, 9 energies at charge +1 moved by a mean of 0.02 eV (about 1%), 16 at +2 by 0.10 eV (2%), and 10 at higher charges by 0.25 eV (5%), and at worst by 0.53 eV. About a tenth of charged sites have a potential that is centred away from the guest, and can be further off. VASP's r²SCAN, at the same structures, differed from 21 energies of solution by a mean of 0.04 eV (1.5%). A search twice as hard found a site over 0.1 eV lower for 16 of 81 charges, and ended that much higher for 3. Real films have rarer and deeper sites, and other defects, than a few small cells do, and their density may differ.", "film_alone": {"atoms_in_a_cell": {"B": 66, "N": 66}, "density_g_per_cm3": 2.14, "r²SCAN_permittivity_at_Γ_as_a_median_of_three_cells": {"static": 5.74, "optical": 3.69}, "gap_at_Γ_eV": {"r²SCAN": 2.53, "r²SCAN+rVV10": 2.5, "PBEsol": 1.99, "HSE06": 3.39, "DD-PBE0": 4.33}, "flaws_summed_over_these_cells": {"B with 4 bonds": 2}}, "definitions": "An energy of solution is that of moving one atom from its own crystal (hcp Sc, relaxed in each semilocal method on a dense mesh), or from the vacuum, to the lowest site found in a cell. Any electrons go to or from the middle of that method's gap. A real contact sets another Fermi level, and each eV higher adds the charge × 1 eV, so a negative energy needn't mean that the metal dissolves. A charge is the whole cell's, and needn't be the guest's oxidation state. Its images are corrected by Kumagai and Oba's scheme. Charges from 0 to +3 were tried. A learned potential relaxed over 100 starts in a cell, in its voids and its bonds, and at each charge r²SCAN relaxed the lowest few and some others. In cell 2 r²SCAN also started from low sites found there for Mn. The guest replaces no atom, so a slow reaction with the film could end lower. A charge has values only if r²SCAN leaves no loose electron, hole or spin in the film in at least half of the cells, though the film's own bonds may take up or give a pair of electrons. A level under 0 or over the gap lies in a band. Two of the film's atoms count as bonded up to 0.33 Å over their covalent radii's sum, unless both are Si, Ge, B or P and they share two or more N, O or C neighbours. A bond is listed as broken or made only if their distance also changes by over 0.5 Å, and a metal's contacts with metals, Si or Ge aren't listed.", "stablest_charge_at_mid-gap": {"r²SCAN": "+1", "r²SCAN+rVV10": "+1", "PBEsol": "+1", "HSE06": "+1", "DD-PBE0": "+1"}, "references'_moments_μB": {"the_free_atom": 1.0, "an_atom_of_its_crystal": {"r²SCAN": 0.7, "r²SCAN+rVV10": 0.7, "PBEsol": 0.0}}, "mean_charge_levels_over_the_valence_edge_eV": {"r²SCAN+rVV10": {"+3/+1": -0.31}, "HSE06": {"+3/+1": 0.3}, "DD-PBE0": {"+3/+1": 0.79}}, "methods_agree_on": {"the_stablest_charge": true, "the_sign_from_its_crystal": true, "the_sign_from_the_free_atom": true}, "charges_with_no_value": {"0": "In r²SCAN much of the spin lies in the film, away from the guest, in most or all of the cells."}, "doubts": ["Some of these results are doubtful; see the notes after them."], "notes_on_the_results": {"doubts": ["At charge +1 in cell 1, the guest binds to or undoes a flaw of the cell's own (B with 4 bonds), which may hold some of the charge, and may be rarer in a real film.", "At charge +1 in cell 2, the charge may only just stay at the guest, as it didn't in the search's first look, which can have been at another site.", "At charge +1 in cell 2, the film ends 1.92 eV lower in r²SCAN once the guest is taken out again, and that gain isn't counted.", "At charge +1 in cell 3, the film ends 5.79 eV lower in r²SCAN once the guest is taken out again, and that gain isn't counted.", "At charge +1, the cells' sites rank quite differently in PBEsol than in r²SCAN, so the mean there is probably too high, and its levels unsure.", "At charge +2 in cell 1, in r²SCAN, r²SCAN+rVV10, PBEsol, HSE06 and DD-PBE0, a hole lies in the film, or in a new bond between its anions.", "At charge +2 in cell 1, the guest binds to or undoes a flaw of the cell's own (B with 4 bonds), which may hold some of the charge, and may be rarer in a real film.", "At charge +2 in cell 2, the film ends 2.75 eV lower in r²SCAN once the guest is taken out again, and that gain isn't counted.", "At charge +2 in cell 3, the film ends 5.79 eV lower in r²SCAN once the guest is taken out again, and that gain isn't counted.", "At charge +2, the cells' sites rank quite differently in PBEsol than in r²SCAN, so the mean there is probably too high, and its levels unsure.", "At charge +3 in cell 1, the film ends 0.60 eV lower in r²SCAN once the guest is taken out again, and that gain isn't counted.", "At charge +3 in cell 2, the film ends 1.92 eV lower in r²SCAN once the guest is taken out again, and that gain isn't counted.", "At charge +3 in cell 3, the film ends 5.79 eV lower in r²SCAN once the guest is taken out again, and that gain isn't counted.", "At charge +3, the cells' sites rank quite differently in PBEsol, HSE06 and DD-PBE0 than in r²SCAN, so the mean there is probably too high, and its levels unsure."]}, "run_times": ["the guest's starting places, by geometry alone, 3 runs: 24 to 31 s each on 4 vCPUs (Intel Xeon).", "relaxations with a learned potential, and not DFT, 24 runs (133 atoms): 7 to 36 s each on one shared H100.", "relaxations at each charge, in r²SCAN at the searches' cutoff, in our DFT code, 3 runs (133 atoms): 101 to 214 s each on one H100.", "relaxations at each charge, in r²SCAN at the searches' cutoff, in our DFT code, 7 runs (133 atoms): 82 to 1,086 s each on 4 vCPUs (AMD EPYC 9755, Intel Xeon).", "single points in r²SCAN, then r²SCAN+rVV10, then PBEsol, with the search for lower states, in our DFT code, 12 runs (132 to 133 atoms): 33 to 418 s each on 8 vCPUs (AMD EPYC, AMD EPYC 9755, Intel Xeon 6975P-C).", "single points in HSE06, then DD-PBE0, with the search for lower states, in our DFT code, 3 runs (132 atoms): 12 to 15 s each on one H200.", "relaxations of the film with the guest taken out, in r²SCAN at the searches' cutoff, in our DFT code, 8 runs (132 atoms): 168 to 571 s each on 4 vCPUs (AMD EPYC 9755).", "single points in r²SCAN, with the search for lower states, in our DFT code, 8 runs (132 atoms): 40 to 396 s each on 8 vCPUs (AMD EPYC 9755).", "single points in HSE06, then DD-PBE0, with the search for lower states, in our DFT code, 9 runs (133 atoms): 13 to 43 s each on one H100.", "the free atom in r²SCAN, in our DFT code (1 atoms): 70 s on 8 vCPUs (AMD EPYC).", "the free atom in r²SCAN+rVV10, in our DFT code (1 atoms): 98 s on 8 vCPUs (AMD EPYC).", "the free atom in PBEsol, in our DFT code (1 atoms): 54 s on 8 vCPUs (AMD EPYC).", "the free atom in HSE06, in our DFT code (1 atoms): 101 s on 8 vCPUs (AMD EPYC).", "the free atom in DD-PBE0, in our DFT code (1 atoms): 435 s on 8 vCPUs (Intel Xeon).", "the guest's own crystal, relaxed in r²SCAN, in our DFT code (2 atoms): 36 s on 8 vCPUs (AMD EPYC).", "the guest's own crystal, relaxed in r²SCAN+rVV10, in our DFT code (2 atoms): 35 s on 8 vCPUs (AMD EPYC).", "the guest's own crystal, relaxed in PBEsol, in our DFT code (2 atoms): 18 s on 8 vCPUs (AMD EPYC)."]}